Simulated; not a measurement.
{"formula": "FeCo2Pt6", "space_group": "C2/m", "property": "magnetic ground state among collinear orders", "method": {"name": "r²SCAN", "program": "dft", "known_error": "On metals of V to Ni other than oxides and halides in our tests, it told rightly whether a magnet has a net moment or is an antiferromagnet in 82 of 96, made strong magnets' net moments 14% too large on average, and gave moments to 13 of 22 that have no magnetic order. Its competing phases and elements may have used any of our builds. Put on one zero, their energies agreed within 0.13 meV per atom in nine of ten, but about one magnetic run in fifty ended in another state."}, "notes": ["The moments are spins alone, and a site's is that within a sphere whose radius is about 0.4 of its atom's shortest bond.", "A label such as Pt1 counts that element's sites, in the structure's order.", "The values with spin–orbit coupling rest on a further run, with no atom moved and the spins started along c. All the others leave it out.", "Moments that are too large can reverse the polarisation's sign, as they do in iron.", "r²SCAN puts the magnetic metals Cr, Fe and Co too low in energy beside many of their compounds, so one that has been made can seem unstable, most of all where that element is among its competing phases.", "In our tests r²SCAN made most magnetic metals' net moments too large, a few by over half. A weak moment can be several times too large, and even a large one may not be real."], "caution": "Some of these results are doubtful; see the notes after them.", "structure": {"cell": {"a": 8.561, "b": 3.867, "c": 8.148, "beta": 108.13}, "sites": [["Fe", "2a", 0, 0, 0], ["Co", "4i", 0.3323, 0, 0.7802], ["Pt", "4i", -0.0003, 0, 0.6793], ["Pt", "4i", 0.3333, 0, 0.4455], ["Pt", "4i", 0.3371, 0, 0.1031]], "relaxed_in": "r²SCAN", "starting_structure": "a calculated one from the Alexandria database"}, "values": {"magnetic_order": "ferromagnetic", "kind_of_order_is_decided_in_this_method": true, "net_moment_μB_per_formula_unit": 9.45, "magnetisation_T": 0.86, "site_moments_μB": {"Fe": 3.44, "Co": 2.22, "Pt1": 0.34, "Pt2": 0.28, "Pt3": 0.36}, "spin_polarisation_at_fermi_level_percent": -39, "with_spin_orbit": {"sizes_of_spin_moments_μB": {"Fe": 3.42, "Co": 2.2, "Pt": {"from": 0.25, "to": 0.36}}, "net_spin_moment_μB_per_formula_unit": 9.28}, "without_it_on_the_same_k_points": {"sizes_of_spin_moments_μB": {"Fe": 3.44, "Co": 2.22, "Pt": 0.32}, "net_spin_moment_μB_per_formula_unit": 9.42}, "list_of_orders": [{"order": "parallel spins", "energy_meV_per_magnetic_atom": 0}, {"order": "spins opposed in none of the Co–Fe pairs at 2.72 Å, half at 3.80 Å and none of the Co–Co pairs at 4.75 Å", "energy_meV_per_magnetic_atom": 19.6}, {"order": "spins opposed in none of the Co–Fe pairs at 2.72 Å, none at 3.80 Å and all of the Co–Co pairs at 4.75 Å", "energy_meV_per_magnetic_atom": 25}, {"order": "spins opposed in all of the Co–Fe pairs at 2.72 Å, all at 3.80 Å and all of the Co–Co pairs at 4.75 Å", "energy_meV_per_magnetic_atom": 128}, {"order": "Co opposed to Fe (spins opposed in all of the Co–Fe pairs at 2.72 Å, all at 3.80 Å and none of the Co–Co pairs at 4.75 Å)", "energy_meV_per_magnetic_atom": 146}]}, "ground_state": {"method": "r²SCAN", "program": "dft", "energy_above_hull_meV_per_atom": 43}, "notes_on_the_results": {"notes": ["By their coarse meshes of k-points, the list's energies can be several meV off.", "The polarisation is averaged over about 0.1 eV, and is negative since it favours the minority spin.", "The crystal lies 43 meV per atom above another structure of this formula, one built by analogy with a form of Co₂NiPt₆, in space group Fmmm.", "This is the lowest state found from 15 collinear starts. The list's distances and energies, per Fe or Co atom, are from rougher runs with fewer k-points, on the structure relaxed from parallel spins. With the two compared states relaxed and with the full k-points, the best other state of short period (spins opposed in none of the Co–Fe pairs at 2.72 Å, none at 3.80 Å and all of Co–Co at 4.75 Å) lies 25 meV per Fe or Co atom higher. An order that turns over less often, as with two layers up and two down, or unevenly, as with one spin in four, lies closer to parallel spins, at +17.0 meV per Fe or Co atom with the full k-points, but isn't counted as the best other state. The list leaves out further states, from +37 up."]}}